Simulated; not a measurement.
{"formula": "ZrCo2Ga5", "space_group": "I4/mmm", "property": "relaxed structure and formation energy", "method": {"name": "r²SCAN", "program": "dft", "known_error": "On magnetic metals in our tests, it missed measured formation enthalpies by 0.08 eV per atom and volumes by 2% on average. Its competing phases and elements may have used any of our builds. Put on one zero, their energies agreed within 0.13 meV per atom in nine of ten, but about one magnetic run in fifty ended in another state."}, "notes": ["A learned potential took the relaxation's first steps, and DFT finished it. No distortion of lower symmetry was looked for, except any that an order of spins or orbitals brings, so the crystal may be unstable against one.", "The hull is built from a list of measured and predicted phases of these elements, in the same method. Most of those were relaxed by a learned potential and then loosely by DFT, which in a few left the potential's cell as it was.", "In our tests the cohesive energies of 22 transition metals missed by 0.4 eV per atom on average, and a compound carries its elements' errors in proportion.", "The states at the Fermi level are averaged over about 0.1 eV.", "A label such as Ga1 counts that element's sites, in the structure's order.", "The formation energy is relative to ω-Zr (lower in r²SCAN than its usual form), ferromagnetic fcc Co (lower in r²SCAN than its usual form) and α-Ga.", "Our list of phases has no other structure of this formula, so none was compared.", "r²SCAN puts the magnetic metals Cr, Fe and Co too low in energy beside many of their compounds, so one that has been made can seem unstable, most of all where that element is among its competing phases. In our tests, the formation energies of CoSb, Co₂P, Zr₂Co, HfCo₂, FeGe, FeSi and Cr₃Si lay about 0.1 to 0.2 eV per atom above measured ones, but those of Pt's alloys with Cr or Fe (CrPt₃, FePt, FePt₃ and Fe₃Pt) lay about as far below."], "caution": "Some of these results are doubtful; see the notes after them.", "structure": {"cell": {"a": 3.952, "c": 14.751}, "sites": [["Zr", "2a", 0, 0, 0], ["Co", "4e", 0, 0, 0.2374], ["Ga", "2b", 0, 0, 0.5], ["Ga", "8g", 0, 0.5, 0.1492]], "relaxed_in": "r²SCAN", "before_relaxation": {"source": "a calculated one, made by putting other elements into a structure from the Materials Project or the Crystallography Open Database and relaxing it with the learned potential PET-OMat", "space_group": "I4/mmm", "cell": {"a": 4.005, "c": 14.84}, "sites": [["Zr", "2a", 0, 0, 0], ["Co", "4e", 0, 0, 0.2353], ["Ga", "2b", 0, 0, 0.5], ["Ga", "8g", 0, 0.5, 0.148]]}}, "values": {"formation_energy_eV_per_atom": -0.355, "energy_above_hull_meV_per_atom": 20, "cohesive_energy_eV_per_atom": 4.02, "band_gap_eV": 0.0, "states_at_fermi_level_per_eV_per_atom": 0.38, "unenhanced_sommerfeld_coefficient_mJ_per_K2_per_mol_of_atoms": 0.9, "density_g_per_cm3": 8.04, "volume_Å3_per_atom": 14.4, "magnetic_order": "ferromagnetic", "kind_of_order_is_decided_in_this_method": false, "net_moment_μB_per_formula_unit": 0.82, "dimensions_of_bonding": 3, "is_polar": false, "nearest_neighbours_Å": {"Co–Ga": 2.37, "Zr–Ga": 2.79}, "neighbours": {"Zr": "12 Ga (4 at 2.79 and 8 at 2.96 Å) [cuboctahedron]", "Co": "8 Ga (4 at 2.37 and 4 at 2.59 Å) and 4 Co at 2.82 Å [distorted cuboctahedron]", "Ga1": "4 Zr at 2.79 Å and 8 Ga at 2.96 Å [cuboctahedron]", "Ga2": "4 Co (2 at 2.37 and 2 at 2.59 Å), 7 Ga (4 at 2.79, 2 at 2.96 and 1 at 2.97 Å) and 2 Zr at 2.96 Å"}, "shortest_distances_of_other_pairs_Å": {"Zr–Co": 3.5, "Zr–Zr": 3.95}, "lowest_mixture_of_other_formulas": [{"formula": "ZrCoGa5", "space_group": "P4/mmm", "share_of_atoms": 0.642, "formation_energy_eV_per_atom": -0.412, "structure_is_from": "the Materials Project"}, {"formula": "ZrCo6Ga6", "space_group": "Immm", "share_of_atoms": 0.325, "formation_energy_eV_per_atom": -0.286, "structure_is_from": "Alexandria"}, {"formula": "ZrCoGa2", "space_group": "I4mm", "share_of_atoms": 0.033, "formation_energy_eV_per_atom": -0.514, "structure_is_from": "the Materials Project"}], "energy_above_that_mixture_meV_per_atom": 20}, "notes_on_the_results": {"notes": ["The magnetic order is undecided, since the lowest states are too close to rank with confidence. DFT often gives a metal weak moments that the real one lacks, so this one's may not be real."]}, "run_times": {"relaxation_and_ground_state": ["The learned potential PET-OMat, first guess at the structure, which DFT may not use (8 atoms): 9 s on 4 vCPUs (AMD EPYC).", "r²SCAN single point, 8 runs: from 8 s (8 atoms, 72 k-points, spin-polarised) to 29 s (16 atoms, 196 k-points, spin-polarised, light settings) on 4 vCPUs (AMD EPYC), summing to 2.1 min.", "r²SCAN single point, 8 runs (spin-polarised): from 11 s (8 atoms, 1,152 k-points) to 61 s (32 atoms, 288 k-points) on 16 vCPUs (AMD EPYC), summing to 4.1 min.", "r²SCAN relaxation, 4 runs (spin-polarised): from 14 s (8 atoms, 400 k-points, 7 steps) to 82 s (32 atoms, 288 k-points, 4 steps) on 16 vCPUs (AMD EPYC), summing to 2.4 min.", "r²SCAN single point, 2 runs (spin-polarised, light settings): 3.0 min (8 atoms, 400 k-points) and 4.0 min (16 atoms, 196 k-points) on 4 vCPUs (AMD EPYC).", "r²SCAN single point with band energies (8 atoms, 1,152 k-points, bands at 172 k-points, spin-polarised): 12 s on 16 vCPUs (AMD EPYC).", "Together these used 2.4 vCPU-hours."]}}